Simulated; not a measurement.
{"formula": "BiU3N4", "space_group": "P4/mmm", "property": "electric field gradients and quadrupole couplings", "method": {"name": "r²SCAN", "program": "dft", "known_error": "In our tests on 74 crystals, none a known magnet or with a U, 83 quadrupole couplings lay typically 10% from the measured ones, but small ones can be far off, and in four salts with nearly degenerate d orbitals Fe's Mössbauer splittings were mostly 1.6 to 3 times too large."}, "notes": ["The gradients are for atoms at rest. Vzz is the tensor's principal value of largest size. A coupling is the size of eQVzz/h, for the isotope's tabulated quadrupole moment Q (Stone, IAEA, INDC(NDS)-0833, 2021, and for Bi arXiv:2503.19488). A site's number counts its element's sites in the structure's order. The gradients are calculated with harder PAW data than usual, which can change the gradients at elements other than Bi by about a tenth.", "Spin–orbit coupling is left out, which can move the gradients at and beside Bi and U. In our tests it moved some heavy elements' by next to nothing, and Bi's in Bi₂Se₃ by over half.", "The remaining notes are on the crystal's structure and ground state.", "A partly filled 5f shell has several states in r²SCAN, and a calculation can end in one that is up to 0.1 eV per atom above the lowest, with another gap and another ranking of the magnetic orders. In our tests, r²SCAN's volumes for metals with moments on uranium ran from 4% too small to 7% too large. In our tests against measurement, r²SCAN bound U₂N₃ too strongly, by 0.12 to 0.15 eV per atom, though it had UN's formation energy right.", "DFT can miss strong correlation in the 5f bands of uranium, so the real states at the Fermi level may be quite different.", "r²SCAN can give a metal moments that are too large, or that the real one lacks, and can choose the wrong order."], "caution": "Some of these results are doubtful; see the notes after them.", "structure": {"cell": {"a": 3.847, "c": 9.198}, "sites": [["Bi", "1a", 0, 0, 0], ["U", "1b", 0, 0, 0.5], ["U", "2h", 0.5, 0.5, 0.2363], ["N", "4i", 0, 0.5, 0.3506]], "relaxed_in": "r²SCAN", "starting_structure": "a calculated one from the Alexandria database"}, "values": {"sites": {"Bi": {"Vzz_1e21_V_per_m2": -39.9, "asymmetry": 0.0, "Vzz_axis": "along c", "isotope": "209Bi", "quadrupole_coupling_size_MHz": 407, "highest_NQR_line_MHz": 67.8}, "U1": {"Vzz_1e21_V_per_m2": null}, "U2": {"Vzz_1e21_V_per_m2": null}, "N": {"Vzz_1e21_V_per_m2": -0.88, "asymmetry": 0.45, "isotope": "14N", "quadrupole_coupling_size_MHz": 0.434, "highest_NQR_line_MHz": 0.374}}}, "ground_state": {"method": "r²SCAN", "program": "dft", "energy_above_hull_meV_per_atom": 0, "magnetic_order": "ferrimagnetic", "kind_of_order_is_decided_in_this_method": false}, "notes_on_the_results": {"notes": ["In 10²¹ V/m², Vzz comes out as −3.31 (asymmetry 0.00) at U1 and +16.1 (asymmetry 0.00) at U2. That isn't given as a value, since the f shell may be partly filled, and this calculation can't be relied on for which of its orbitals are filled.", "By Löwdin's projections, Bi's p orbital along the axis of Vzz holds 1.21 electrons, and the two across it 1.10 each on average. These counts move charge from anions to cations, so they compare only between sites with like neighbours, and to about 0.03 electron. In our tests an imbalance of under 0.2 electron followed the gradient poorly.", "At N, a coarser mesh of k-points may change the gradient by up to a quarter, or by 0.04 × 10²¹ V/m² where it is small.", "The gradients are those of the magnetic state, whose order, uneven filling of the orbitals or slight distortion can give a site a gradient or an asymmetry that the structure's symmetry forbids. Where it makes a site's atoms differ, the largest is given. Vzz runs from +15.0 to +16.1 at U2 and from −0.88 to −0.78 at N. An NQR line leaves out the hyperfine field of that order, which would split it.", "The remaining notes are on the crystal's structure and ground state.", "The ground state's moments on uranium are the spins alone, without the orbital moments that spin–orbit coupling brings. The real moments on uranium, and their order, may be quite different, and in many such metals they vanish.", "The magnetic order is undecided, since the lowest states are too close to rank with confidence.", "Spin–orbit coupling takes the ground state's density of states at the Fermi level from 0.33 to 0.46 per eV per atom."]}, "run_times": {"this_property": ["r²SCAN single point with electric field gradients, 2 runs (8 atoms, spin-polarised, 800 eV cutoff): 76 s (1,352 k-points) and 2.7 min (2,904 k-points) on 16 vCPUs (AMD EPYC).", "r²SCAN single point (8 atoms, 1,024 k-points, spin-polarised): 33 s on 16 vCPUs (AMD EPYC).", "Together these used 72 vCPU-minutes."]}}